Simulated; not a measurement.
{"formula": "BaGe6N8", "space_group": "Imm2", "property": "spontaneous polarisation and its reversal", "method": {"name": "r²SCAN, by the Berry phase along a path from a relaxed non-polar structure, at 0 K", "program": "The DFT code, with our own scripts for that structure, the path, the branch and the barrier", "known_error": "No measurement tests this route's polarisation, but those of 22 ferroelectric phases were typically 28% from the measured ones in our tests."}, "notes": ["The polarisation by this route is the change from the reference, a non-polar structure halfway to the reversed crystal, on the one branch that the Berry phase follows over 11 points of a path from there to the crystal, which are interpolated and not relaxed. It is the charge that this route carries, and one that moves other atoms, or turns whole molecules, can give another size or the opposite sign.", "The reference was relaxed with its symmetry held, and is given with its own axes, origin and order of sites.", "The shifts of the crystal's sites run from the reference to the crystal, and are measured from the mean of the N atoms.", "The reference is the top of the path. Another route could be easier.", "The ideal field comes from the path's steepest slope of the energy against the polarisation, with the whole crystal turning over at once. Real crystals switch at far lower fields, by moving the walls between domains, if they don't break down first.", "The search went on to far references, which take a large shear, or a shift of over 1.2 Å for some atom or 0.56 Å as a root mean square.", "Of four far references that were found, DFT was given only the two that a learned potential, PET-OMat, chose after relaxing each itself. No value here is the potential's.", "The remaining notes are on the crystal's structure and ground state.", "The gap in r²SCAN is typically 20 to 30% too narrow, by our tests."], "caution": "Some of these results are doubtful; see the notes after them.", "structure": {"cell": {"a": 8.325, "b": 9.773, "c": 5.105}, "sites": [["Ba", "2a", 0, 0, 0], ["Ge", "4d", 0, 0.3748, 0.4695], ["Ge", "8e", 0.2038, 0.3406, 0.9787], ["N", "4c", 0.2018, 0, 0.5572], ["N", "4d", 0, 0.3113, 0.1279], ["N", "8e", 0.185, 0.3061, 0.622]], "relaxed_in": "r²SCAN", "starting_structure": "a guess, made by putting other elements into another crystal's structure, and relaxing or resizing it with learned potentials"}, "values": {"spontaneous_polarisation_μC_per_cm2": null, "switching_barrier_upper_bound_meV_per_atom": 362, "polar_well_depth_upper_bound_meV_per_atom": null, "ideal_switching_field_upper_bound_MV_per_cm": 66.2, "polarisation_by_this_route_μC_per_cm2": 124, "its_components_along_the_axes_μC_per_cm2": {"c": -124}, "quanta_between_branches_μC_per_cm2": {"c": 39.4}, "shifts_along_the_polarisation_Å": {"Ba": 0.55, "Ge1": 0.7, "Ge2": 0.66, "N1": 0.26, "N2": -0.11, "N3": -0.08}, "reference_band_gap_eV": 1.5, "reference_energy_above_the_crystal_meV_per_atom": 362, "reference_structure": {"space_group": "Immm", "cell": {"a": 4.358, "b": 8.794, "c": 10.228}, "sites": [["Ba", "2a", 0, 0, 0], ["Ge", "4j", 0.5, 0, 0.3785], ["Ge", "8l", 0, 0.2128, 0.3479], ["N", "4h", 0, 0.3129, 0.5], ["N", "4i", 0, 0, 0.3424], ["N", "8l", 0, 0.302, 0.1833]]}}, "ground_state": {"method": "r²SCAN", "program": "dft", "energy_above_hull_meV_per_atom": 0, "magnetic_order": "none"}, "notes_on_the_results": {"notes": ["The polarisation is given as this route's and not as the crystal's, since a path with a barrier of over 300 meV per atom doesn't show that a field could reverse the crystal.", "The path has a gap at every point that was calculated.", "The reference lies so high that it says little of how firmly the crystal is polar, and no depth is given for the polar well.", "A far one, in space group F222, lies 722 meV per atom above the crystal. It gives no polarisation, since it has no gap, or one under 0.15 eV, in r²SCAN (whose gaps are usually too narrow).", "A far one, in space group C2/m, lies 725 meV per atom above the crystal. It gives no polarisation, since it has no gap, or one under 0.15 eV, in r²SCAN (whose gaps are usually too narrow)."]}, "run_times": {"this_property": ["r²SCAN relaxation, 3 runs (15 atoms): from 10 s (72 k-points, 2 steps) to 47 s (45 k-points, 13 steps) on 4 vCPUs (AMD EPYC), summing to 80 s.", "r²SCAN relaxation, 3 runs (15 atoms): from 18 s (45 k-points, 14 steps) to 22 s (144 k-points, 7 steps) on 16 vCPUs (AMD EPYC), summing to 58 s.", "r²SCAN single point (15 atoms, 288 k-points): 24 s on 4 vCPUs (AMD EPYC).", "r²SCAN single point, 2 runs (15 atoms): 16 s (360 k-points) and 19 s (384 k-points) on 16 vCPUs (AMD EPYC).", "r²SCAN single point with band energies (15 atoms, 72 k-points, bands at 71 k-points): 8 s on 16 vCPUs (AMD EPYC).", "r²SCAN single point with band energies (15 atoms, 72 k-points, bands at 4 k-points): 11 s on 4 vCPUs (AMD EPYC).", "r²SCAN single point with Berry-phase polarisation, 13 runs (15 atoms, 6×6×6 k-mesh): 61 to 87 s each on 4 vCPUs (AMD EPYC), summing to 16 min.", "The learned potential PET-OMat, screening of polarisation-switching paths (15 atoms, 4 paths): 35 s on 4 vCPUs (AMD EPYC).", "Together these used 1.7 vCPU-hours."]}}